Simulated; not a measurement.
{"formula": "Ba3SrSb2O9", "space_group": "P-1", "property": "Mössbauer parameters", "of": {"nucleus": "121Sb"}, "method": {"name": "r²SCAN", "program": "dft", "known_error": "In our tests its isomer shifts missed 16 measured ones by 0.5 mm/s on average, and its quadrupole couplings missed 83 measured ones of various elements, three of them Sb's, by 10% in the median."}, "notes": ["The parameters are for atoms at rest. Velocities are for the γ ray of 37.13 keV. The coupling is eQVzz, for the ground level's tabulated quadrupole moment Q of −543 mb (Stone, IAEA, INDC(NDS)-0833, 2021). A site's number counts its element's sites in the structure's order.", "The isomer shift is against InSb, from the density at the nucleus by a straight line that is fitted to the measured shifts of 16 sites. In our tests that line put InSb itself at +0.47 mm/s, and not at zero. How well it ranks similar crystals hasn't been tested.", "Spin–orbit coupling is left out, which can move the gradients at and beside Sb. In our tests it moved some heavy elements' by next to nothing, and Bi's in Bi₂Se₃ by over half.", "The remaining notes are on the crystal's structure and ground state.", "The gap in r²SCAN is typically 20 to 30% too narrow, by our tests."], "structure": {"cell": {"a": 6.114, "b": 6.118, "c": 15.173, "alpha": 90.17, "beta": 91.99, "gamma": 119.79}, "sites": [["Ba", "2i", 0.0115, 1.005, 0.2498], ["Ba", "2i", 0.3087, 0.6465, 0.9067], ["Ba", "2i", 0.3567, 0.6781, 0.5976], ["Sr", "1a", 0, 0, 0], ["Sr", "1b", 0, 0, 0.5], ["Sb", "2i", 0.3087, 0.6493, 0.344], ["Sb", "2i", 0.3591, 0.6874, 0.1562], ["O", "2i", 0.0542, 0.5641, 0.2346], ["O", "2i", 0.0815, 0.327, 0.3939], ["O", "2i", 0.1761, 0.8421, 0.3981], ["O", "2i", 0.1774, 0.3999, 0.0767], ["O", "2i", 0.2756, 0.908, 0.0906], ["O", "2i", 0.3131, 0.1996, 0.891], ["O", "2i", 0.4151, 0.2602, 0.5713], ["O", "2i", 0.4378, 0.486, 0.2544], ["O", "2i", 0.5151, 0.9468, 0.2612]], "relaxed_in": "r²SCAN", "starting_structure": "a measured one from the Crystallography Open Database"}, "values": {"sites": {"Sb1": {"isomer_shift_mm_per_s": 7.63, "quadrupole_coupling_mm_per_s": -1.48, "Vzz_1e21_V_per_m2": 3.37, "asymmetry": 0.63, "Vzz_axis": "along c"}, "Sb2": {"isomer_shift_mm_per_s": 7.66, "quadrupole_coupling_mm_per_s": -1.53, "Vzz_1e21_V_per_m2": 3.49, "asymmetry": 0.5, "Vzz_axis": "at 37° to its shortest bond (to O)"}}, "mean_isomer_shift_mm_per_s": 7.64}, "ground_state": {"method": "r²SCAN", "program": "dft", "energy_above_hull_meV_per_atom": 0, "magnetic_order": "none"}, "notes_on_the_results": {"notes": ["By Löwdin's projections, Sb1's valence shell holds 0.98 s and 1.82 p electrons, of which the p orbital along the axis of Vzz holds 0.60 electrons, and the two across it 0.61 each on average; Sb2's valence shell holds 0.98 s and 1.82 p electrons, of which the p orbital along the axis of Vzz holds 0.60 electrons, and the two across it 0.61 each on average. These counts move charge from anions to cations, so they compare only between sites with like neighbours, and to about 0.03 electron. In our tests an imbalance of under 0.2 electron followed the gradient poorly. In a few test crystals an s electron was worth about −19 mm/s of shift, and a p electron +1."]}, "run_times": {"this_property": ["r²SCAN single point with electric field gradients (30 atoms, 96 k-points): 23 s on 16 vCPUs (AMD EPYC).", "r²SCAN single point (30 atoms, 96 k-points): 26 s on 16 vCPUs (AMD EPYC).", "Together these used 13 vCPU-minutes."]}}